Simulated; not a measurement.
{"formula": "Sc2S3", "space_group": "Fddd", "property": "core-level binding energy in X-ray photoemission", "of": {"line": "S 2p3/2"}, "method": {"name": "HSE06 without the valence electrons' spin–orbit coupling, with a core electron taken out of one atom in a supercell of 60 atoms, and the valence electrons relaxed (ΔSCF)", "program": "dft", "known_error": "In our tests without moments, this calculation in HSE06 missed 25 measured lines of B to Ti by 0.45 eV on average, mostly on the low side."}, "notes": ["The hole leaves the supercell charged. The DFT code adds 0.27 eV for its periodic images, with the electrons' permittivity of 7.0 to 7.2 that it gives in r²SCAN.", "Counted from the valence band's top, an energy tells as much of that top as of the atom's charge, and a spectrum that is counted from the Fermi level would lie higher.", "The sites of S are numbered as the structure lists them, and a value without a site is the mean over its atoms.", "The energies are the calculation's own, with no measured line to set their scale. In the supercell, the DFT code's search for a lower state of the electrons was off. Satellites, vibrations and surfaces are left out.", "The remaining notes are on the crystal's structure and ground state.", "The gap in r²SCAN is typically 20 to 30% too narrow, by our tests."], "structure": {"origin_choice": 2, "cell": {"a": 7.414, "b": 10.418, "c": 22.121}, "sites": [["Sc", "16g", 0.125, 0.125, 0.0414], ["Sc", "16g", 0.125, 0.125, 0.3775], ["S", "16e", 0.3654, 0.125, 0.125], ["S", "32h", 0.1166, 0.3702, 0.2056]], "relaxed_in": "r²SCAN", "starting_structure": "a calculated one from the Materials Project"}, "values": {"binding_energy_from_the_valence_band_top_eV": 159.82, "binding_energy_from_the_valence_band_top_by_site_eV": {"S1": 159.77, "S2": 159.84}, "counted_from": "the valence band's top"}, "ground_state": {"method": "r²SCAN", "program": "dft", "energy_above_hull_meV_per_atom": 0, "magnetic_order": "none"}, "notes_on_the_results": {"notes": ["The same calculation in plain r²SCAN gives a mean of 162.14 eV. Part of that difference is the core's own, and alike in all of the element's crystals."]}, "run_times": {"this_property": ["HSE06 single point (20 atoms, 24 k-points): 25 s on 16 vCPUs (AMD EPYC).", "r²SCAN DFPT permittivity and Born charges with their ground state (20 atoms, 48 k-points, further k-points of its own for the field's response): 64 s on 16 vCPUs (AMD EPYC).", "pydefect, image-charge correction: 2 s on 4 vCPUs (AMD EPYC).", "HSE06 ΔSCF core-level binding energy from a ground state and a spin-polarised core-hole run, 2 runs (60 atoms, 2×2×2 k-mesh): 32 to 42 min each on 32 vCPUs.", "r²SCAN single point (20 atoms, 24 k-points): 10 s on 4 vCPUs (AMD EPYC).", "r²SCAN ΔSCF core-level binding energy from a ground state and a spin-polarised core-hole run, 2 runs (60 atoms, 2×2×2 k-mesh): 71 s to 1.8 min each on 16 vCPUs (AMD EPYC).", "Together these used 40 vCPU-hours."]}}